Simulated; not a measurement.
{"formula": "Sn2SeS3", "space_group": "R-3m", "property": "effective masses", "method": {"name": "r²SCAN+rVV10 without spin–orbit coupling or phonons, as the bare bands' conductivity masses, averaged over each edge's carriers at 300 K", "program": "The DFT code and BoltzTraP2 26.3.1", "known_error": "In our tests against HSE06 with spin–orbit coupling, r²SCAN's mean masses were 8% off for the electrons of 12 semiconductors and 13% off for the holes of nine, which were mostly too light."}, "notes": ["A carrier's mass is the harmonic mean over directions.", "The distance to the next band is the least at one k-point, among the states within 0.1 eV of the edge.", "Spin–orbit coupling on its heavy atoms can change the masses markedly.", "Coordinates of k are in the reciprocal axes of the conventional cell.", "The remaining notes are on the crystal's structure and ground state.", "The gap in r²SCAN+rVV10 is typically 20 to 30% too narrow, by our tests."], "caution": "Some of these results are doubtful; see the notes after them.", "structure": {"cell": {"a": 7.4, "c": 18.388}, "sites": [["Sn", "3a", 0, 0, 0], ["Sn", "9e", 0.5, 0, 0], ["Se", "6c", 0, 0, 0.2453], ["S", "18h", 0.1662, 0.8338, 0.5879]], "relaxed_in": "r²SCAN+rVV10", "starting_structure": "a calculated one from the Alexandria database"}, "values": {"electron_mass_mₑ": 0.41, "electron_masses_by_direction_mₑ": {"in the ab plane": 0.36, "along c": 0.59}, "electron_density_of_states_mass_mₑ": 0.66, "effective_density_of_conduction_states_at_300_K_per_cm3": 1.3e+19, "conduction_bottom_at": "Γ", "distance_to_the_next_conduction_band_eV": 0.0, "hole_mass_mₑ": 1.1, "hole_masses_by_direction_mₑ": {"in the ab plane": 1.5, "along c": 0.7}, "hole_density_of_states_mass_mₑ": 5.2, "effective_density_of_valence_states_at_300_K_per_cm3": 3e+20, "valence_top_at": "near k = (0.32, 0.32, 0)", "distance_to_the_next_valence_band_eV": 0.0}, "ground_state": {"method": "r²SCAN+rVV10", "program": "dft", "energy_above_hull_meV_per_atom": 8, "magnetic_order": "none"}, "notes_on_the_results": {"notes": ["Two bands meet at the conduction bottom, to within 5 meV.", "With spin–orbit coupling the valence top is at Γ, so the holes' masses may differ from these."]}, "run_times": {"this_property": ["r²SCAN+rVV10 single point with band energies, 2 runs (12 atoms, 3×3×3 k-mesh): 8 s (bands at 1 k-point) and 14 s (bands at 32 k-points) on 4 vCPUs (AMD EPYC).", "r²SCAN+rVV10 single point with band energies, 5 runs (12 atoms, 3×3×3 k-mesh): from 12 s (bands at 193 k-points) to 18 s (bands at 320 k-points) on 16 vCPUs (AMD EPYC), summing to 73 s.", "BoltzTraP2, band interpolation and Boltzmann transport (12 atoms, 10 bands, 712 irreducible k-points): 18 s on 4 vCPUs (AMD EPYC).", "Together these used 22 vCPU-minutes."]}}